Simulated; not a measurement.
{"formula": "ScNiZn5", "space_group": "P4/mmm", "property": "optical response and colour of a metal", "method": {"name": "r²SCAN", "program": "dft", "known_error": "In our tests on 21 metals, its reflectance near 633 nm missed the measured one by 4 percentage points in the median, but by 19 to 28 in copper, TiN and AuAl₂, and in an earlier test by 38 in VN."}, "notes": ["The spectrum is that of independent particles, without local fields or spin–orbit coupling. The free electrons' damping isn't calculated, but taken as 0.1 eV. The transitions between bands are smeared by 0.1 eV, and their lifetimes, which would smooth peaks and dips, are left out.", "A reflectance is a flat surface's at normal incidence, and the colour is that of its mirror reflection in daylight. They and ε are means over polarisations. The film is free-standing and has that mean ε, and the sunlight is AM1.5G. The sphere is far smaller than the wavelength, and a value for a range is a mean over photon energy. The dip is the lowest clear local minimum from 390 to 750 nm, and its place is only rough.", "The lowest plasmon is taken as the first energy at which ε₁ rises through zero with an ε₂ under 2, or under 5 if that zero is sharp. The strongest peak of energy loss can lie far higher. Over 8 eV ε₁ often grazes zero, so the plasmon can be many eV wide, and another zero could have counted. Its energy hasn't been tested against measurement."], "structure": {"cell": {"a": 4.152, "c": 6.29}, "sites": [["Sc", "1a", 0, 0, 0], ["Ni", "1b", 0, 0, 0.5], ["Zn", "1c", 0.5, 0.5, 0], ["Zn", "4i", 0, 0.5, 0.2975]], "relaxed_in": "r²SCAN", "starting_structure": "a calculated one from the Alexandria database"}, "values": {"unscreened_plasma_energy_of_free_electrons_eV": 5.4, "least_unscreened_plasma_energy_over_polarisations_eV": 5.24, "polarisation_of_plasmon_and_onset": "none, as they are those of the mean ε", "lowest_plasmon_eV": 13.26, "interband_onset_eV": null, "reflectance_percent": {"450 nm": 51, "550 nm": 61, "633 nm": 60, "650 nm": 60}, "permittivity_at_633_nm": {"ε1": -7.6, "ε2": 17}, "dip_in_reflectance": {"wavelength_nm": 410, "reflectance_percent": 46}, "interband_ε2": {"0.5 eV": 58, "0.75 eV": 55, "1 eV": 43, "1.25 eV": 29, "1.5 eV": 19, "2 eV": 16, "3 eV": 11, "5 eV": 6.7}, "plasmonic_quality_−ε1/ε2_at_633_nm": 0.46, "colour_CIELAB": {"L*": 82, "a*": -5, "b*": 7, "C*": 9}, "sunlight_absorbed_by_an_opaque_piece_percent": 33, "daylight_through_a_10_nm_film_percent": 27, "width_of_hyperbolic_range_eV": 0.0, "absorption_of_a_small_sphere_in_water_um2_per_um3": {"400 to 700 nm": 20, "700 to 1350 nm": 4.6}, "mean_interband_ε2_from_800_to_2500_nm": 40}, "ground_state": {"method": "r²SCAN", "program": "dft", "energy_above_hull_meV_per_atom": 68, "magnetic_order": "none"}, "notes_on_the_results": {"notes": ["The free electrons' plasma energy is 5.40 eV (5.5 across c and 5.2 along c). With the transitions between bands, the lowest plasmon lies at 13.26 eV, where the mean ε₁ rises through zero and ε₂, with the free electrons' part, is 0.69.", "Up to 8 eV, the mean ε₂ of the transitions between bands has a local peak of 13 at 3.2 eV. It is already over 1 at 0.3 eV, the lowest energy that is looked at, so no onset is given. A clear window, in which it stays under 1 just above the plasmon, is looked for only where the plasmon lies under 5 eV.", "At 633 nm, by axis, ε is −4.3 + 14i across c and −14 + 22i along c. Depending on the polarisation, it reflects 55% across c and 69% along c, a contrast of 14 points.", "The absorption of a small sphere of it in water has no strong, clear peak between 0.5 and 5 eV, but rises to 75 μm² per μm³ by 5 eV. The sphere's plasmon needs ε₁ near −3.5 and a small ε₂.", "From 4.54 eV to 4.93 eV, ε₁ is negative for one polarisation and positive for another, and that is the widest of several such stretches. But to count as hyperbolic it has to be larger in size than ε₂ in both, and no such range is 0.05 eV wide. Within that stretch it comes nearest at 4.72 eV, where ε is −2.7 + 5.7i across c and 0.89 + 6.3i along c."]}, "run_times": {"this_property": ["r²SCAN single point with independent-particle optics (7 atoms, 576 k-points, 92 bands, k·p interpolation between the k-points): 54 s on 4 vCPUs (AMD EPYC)."]}}